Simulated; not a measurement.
{"formula": "CsPb2Br5", "space_group": "I4/mcm", "property": "relaxed structure and ground state", "method": {"name": "AM05", "program": "VASP 6.6.1", "in_general": "The crystal is relaxed with density functional theory in VASP, a plane-wave PAW code, using AM05, a GGA functional, with spin. DFT starts from a learned potential's guess (PET-MAD or PET-OMat) where that lies near the starting structure, and from the starting structure too where the guess goes far. A few collinear magnetic orders are tried wherever a moment survives, and the relaxation keeps the starting symmetry unless such an order lowers it. All this is at 0 K, for perfectly ordered crystals, without zero-point energy, spin–orbit coupling, a Hubbard U or long-range dispersion forces. VASP gives the energies, forces and stresses, and our own optimiser moves the atoms and the cell, with the stress corrected for the finite cutoff.", "caveats": ["Spin–orbit coupling, which is left out, may narrow this gap. In our tests on 186 insulators with lead, pooled over methods from PBE and r²SCAN to hybrids and G₀W₀, it took 0.3 eV off the gap in the median, and up to 1.4."]}, "structure": {"cell": {"a": 8.46, "c": 16.004}, "sites": [["Cs", "4a", 0, 0, 0.25], ["Pb", "8h", 0.1669, 0.6669, 0], ["Br", "4c", 0, 0, 0], ["Br", "16l", 0.1531, 0.6531, 0.3779]], "relaxed_in": "AM05", "starting_structure": "a calculated one from the Materials Project", "before_relaxation": {"space_group": "I4/mcm", "cell": {"a": 8.537, "c": 15.586}, "sites": [["Cs", "4a", 0, 0, 0.25], ["Pb", "8h", 0.1674, 0.6674, 0], ["Br", "4c", 0, 0, 0], ["Br", "16l", 0.1538, 0.6538, 0.3736]]}}, "values": {"volume_Å3_per_atom": 35.79, "density_g_per_cm3": 5.49, "formation_energy_eV_per_atom": -1.131, "band_gap_eV": 3.06, "least_direct_gap_eV": 3.2, "magnetic_order": "none"}, "notes_on_the_results": {"notes": ["Relaxed CsPb₂Br₅: space group I4/mcm, 16 atoms in the primitive cell, 35.79 Å³ per atom, 5.49 g/cm³", "Neighbours: Cs has 10 Br (8 at 3.81 and 2 at 4.00 Å). Pb has 8 Br (2 at 2.91, 2 at 3.15 and 4 at 3.34 Å). Br1 has 4 Pb at 3.15 Å and 2 Cs at 4.00 Å. Br2 has 3 Pb (1 at 2.91 and 2 at 3.34 Å) and 2 Cs at 3.81 Å. The shortest Pb–Pb distance is 3.99 Å.", "Formation energy: −1.131 eV per atom, from bcc Cs (space group Im-3m), fcc Pb (space group Fm-3m) and solid Br₂ (space group Cmce).", "Magnetism: no moments survive from a start with parallel spins.", "Band gap (AM05): 3.06 eV, indirect, from a point near k = (0.5, 0, 0.03) to the zone-boundary point k = (0, 0, 1). The least direct gap is 3.20 eV, at the zone-boundary point k = (0, 0, 1). Spin–orbit coupling, which is left out, may narrow this gap. In our tests on 186 insulators with lead, pooled over methods from PBE and r²SCAN to hybrids and G₀W₀, it took 0.3 eV off the gap in the median, and up to 1.4. Here k is in the reciprocal axes of the conventional cell."]}, "run_times": {"this_calculation": ["The learned potential PET-MAD, first guess at the structure, which DFT may not use (16 atoms): 8 s on 4 vCPUs (AMD EPYC).", "VASP, AM05 single point (16 atoms, 16 k-points, spin-polarised, light settings): 45 s on 32 vCPUs (Intel Xeon).", "The learned potential PET-OMat, finite-difference Hessian to precondition DFT's relaxation, 2 runs (16 atoms): 9 to 13 s each on 4 vCPUs.", "VASP, AM05 relaxation, 2 runs (16 atoms): 2.1 min (16 k-points, 5 steps) and 2.2 min (36 k-points, 3 steps) on 32 vCPUs (Intel Xeon).", "VASP, AM05 single point with band energies (16 atoms, 16 k-points, bands at 69 k-points): 3.3 min on 32 vCPUs (AMD EPYC).", "Together these used 4.5 vCPU-hours."]}}